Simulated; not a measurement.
{"formula": "MgNi6Sb", "space_group": "Pmm2", "property": "orbital make-up of the electronic states", "method": {"name": "r²SCAN, with Löwdin's projections of the states", "program": "our DFT code", "known_error": "In our tests on 61 crystals, our DFT code and VASP agreed within 0.05 eV on a centre and 1 point on a share nine times in ten, but another choice of orbitals often changes a share by 10 to 60% of itself, and typically moves a centre by 0.1 eV, or by 0.3 for an early metal's d and 0.7 for a metal's p."}, "notes": ["Our DFT code projects the states on free atoms' orbitals, made orthogonal by Löwdin's method, and our own script averages over energy, so counts and shares are approximate.", "A shell's centre is the mean energy of the middle 80% of its filled states, over all its element's atoms, and its marks are the means around their 10% and 90% points. Its count includes its share of the bonds, so a formally empty shell has one too.", "Energies are from the Fermi level, and states are counted down to −12 eV, or −17 for Sb 5s and Sb 5p. A shell may have gaps between its marks, so its centre is a mean and needn't be a level. Weight in a distant band can pull a mark far out, and the centre too.", "Densities of states are of both spins, and are converged to about 5%, except beside narrow peaks and in dips. Those at the Fermi level are averaged over about 0.1 eV, so beside a steep edge they take in its tail.", "The rest of the states lies in shells that aren't named, such as most elements' outer s, or in no orbital, as between the atoms. Most metals' empty p shells aren't projected on, so their neighbours' counts and shares take in part of that weight.", "These states are calculated without spin–orbit coupling, which would split Sb 5p."], "caution": "The crystal's structure or ground state is in some doubt; see the notes after the results.", "values": {"filled_shells": {"Ni 3d": {"electrons_per_atom": 9.0, "centre_eV": -1.81, "lower_mark_eV": -3.5, "upper_mark_eV": -0.5}, "Sb 5s": {"electrons_per_atom": 1.6, "centre_eV": -11.07, "lower_mark_eV": -12.2, "upper_mark_eV": -5.1}, "Sb 5p": {"electrons_per_atom": 3.7, "centre_eV": -5.3, "lower_mark_eV": -7.2, "upper_mark_eV": -2.1}}, "states_at_the_fermi_level_per_eV_per_atom": 0.67, "mean_states_per_eV_per_atom_in_ranges_from_the_fermi_level": {"−1.5 to 0 eV": 2.05, "−0.3 to 0 eV": 1.04, "0 to 0.3 eV": 0.61, "0 to 1.5 eV": 0.44}, "shares_at_the_fermi_level_percent": {"Ni 3d": 85, "Sb 5p": 4, "Sb 5s": 1, "the rest": 10}, "states_at_the_fermi_level_per_eV_per_atom_of_its_element": {"Ni 3d": 0.76, "Sb 5s": 0.04, "Sb 5p": 0.21}}, "structure": {"cell": {"a": 4.154, "b": 5.199, "c": 4.51}, "sites": [["Mg", "1a", 0, 0, 0], ["Ni", "1b", 0, 0.5, 0.0301], ["Ni", "1c", 0.5, 0, 0.6349], ["Ni", "2g", 0, 0.2445, 0.4972], ["Ni", "2h", 0.5, 0.2544, 0.1738], ["Sb", "1d", 0.5, 0.5, 0.6771]], "relaxed_in": "r²SCAN", "starting_structure": "a calculated one, made by putting other elements into a structure from the Materials Project or the Crystallography Open Database and relaxing it with the learned potential PET-OMat"}, "ground_state": {"method": "r²SCAN", "program": "our DFT code", "energy_above_hull_meV_per_atom": 96, "magnetic_order": "antiferromagnetic", "kind_of_order_is_decided_in_this_method": false}, "notes_on_the_results": {"notes": ["Within 1.5 eV of the Fermi level the density of states, per eV and atom and averaged over about 0.1 eV, is highest (3.04) at −0.95 eV. It stays above half of that from −2.28 to −0.38 eV, which reaches beyond those 1.5 eV. Within 1.5 eV of the Fermi level it is lowest (0.31) at the upper end of that range.", "The remaining notes are on the crystal's structure and ground state.", "The magnetic order is undecided, since the lowest states are too close to rank with confidence. Only some starts reach its moments, and DFT often gives such a metal moments that the real one lacks, so this one's may not be real."]}, "run_times": {"this_property": ["Our DFT code, r²SCAN single point with density of states (16 atoms, 252 k-points, 1,664-point k-mesh for the density of states, spin-polarised): 2.6 min on 16 vCPUs (AMD EPYC)."]}}